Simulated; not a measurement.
{"property": "capture of carriers at a defect's level", "host": "zinc-blende GaAs", "formula": "GaAs", "space_group": "F-43m", "defect": "a vacancy of Ga", "symbol": "v_Ga", "level": "(0/-1)", "series": ["Capture at the levels of v_Ga in zinc-blende GaAs", "Capture at the (0/-1) level of v_Ga in zinc-blende GaAs, alone and with a neighbouring defect", "Capture at the (0/-1) level of defects on a site of Ga in zinc-blende GaAs", "Capture at the (0/-1) level of a vacancy on a cation's site, in several hosts"], "method": "Every value is calculated by DFT, and not measured, in our plane-wave PAW DFT code. Each is under its method's name: the screened hybrid HSE06; DD-r²SCAN, which is r²SCAN with a share of 1/ε∞ = 0.086 of unscreened exact exchange; the middle-range hybrid HISS; or plain r²SCAN, whose gap is too narrow. The cell has 216 sites, on r²SCAN's lattice, with one mean-value k-point and smooth cutoffs centred on 300 eV (HSE06 and HISS) and 360 eV (DD-r²SCAN and r²SCAN). The defect's runs and the band edges take large frozen cores for As. Each charge's start came from a search of many sites, shapes and spins in r²SCAN and HSE06, on an earlier build. HSE06 relaxed those starts. To find two states that a downhill path joins, one charge's structure is then given the other charge and relaxed. Each method relaxed both states at those spins, and followed each along the line through the minima, with closed shells kept unpolarised. Lower electronic states were searched for at both minima's structures, and not at the other points. The points take a looser SCF tolerance than the default, which moved a test's energy by under 0.2 meV. Where the carrier leaves its orbital on the defect, the difference of the two curves is extended as a straight line. Levels have Kumagai and Oba's correction (Phys. Rev. B 89, 195205), and count from that method's own band edges. The ions beyond the cell are added, as a second vibration that a point charge displaces, to the relaxation energies, Huang–Rhys factors, light, barriers and cross-sections. Cross-sections follow Alkauskas, Yan and Van de Walle (Phys. Rev. B 90, 075202), on each method's anharmonic curves. All take HSE06's electron–phonon coupling with the bands within 26 meV of the edge, uncorrected for the cell's charge, and a point charge's Sommerfeld factor at HSE06's harmonic mean mass. That analysis is by our own code. There is no spin–orbit coupling, dispersion term, vibrational entropy or narrowing of the gap by vibrations.", "lab_check": {"result": "This kind missed most of the marks that were set before it was compared with measurements. Only its levels passed. The figures are HSE06's, mostly for Si, Ge and GaN, and no gate oxide or silicon nitride was checked.", "levels": "Passed in HSE06 and DD-r²SCAN, and missed in the other two. 55 of 57 were found, and missed by 0.13 eV on average (10% of the gap), and by up to 0.67. DD-r²SCAN's missed by 0.13, HISS's by 0.18 and r²SCAN's by 0.28. Differences within a host missed by 0.14 eV, which is 90% of their mean size, though those over 0.2 eV had the right sign in 93% of pairs. The only three in oxides (Ga₂O₃ and ZnO) were all about 0.4 eV too shallow (34 to 71% of their depth). HSE06's gaps of GaN and AlN are 8% too narrow, and the other hybrids' 5 to 16% too wide. Oxides' gaps may be further off.", "relaxation_energies": "Missed. 20 were too large by 0.17 eV on average (53% of the measured mean), as an offset and not a factor, and the other hybrids' were larger still. In GaN about 0.07 eV of that comes from how the measured ones are defined. Changes within a host were good to 28%, and those over 0.1 eV had the right sign in 96% of pairs. Ten phonon energies were 37% too low, largely as they leave out the ions beyond the cell.", "light": "Missed. All 16 energies were too low, by 0.45 eV on average (17%; DD-r²SCAN's missed by 12% and HISS's by 11%) and by up to 1.3 in ZnO, though changes over 0.2 eV within a host all had the right sign. Ten widths in GaN were within 11% on average, but their order was unreliable.", "cross_sections": "Missed badly. 30 of 44 got a value. The 16 that release under three times their relaxation energy were off by a median factor of 10, and by up to 10⁵. The other 14 were off by a median factor of about 6,000, and by up to 10¹⁰ or more, nearly all too low, as were all 7 at attractive centres.", "barriers": "Missed. The cross-sections' own had a value for only 11, which missed by 0.02 eV on average, or as much as their size. Of the 16 classical barriers on the curves, 8 were under 0.1 eV, and the rest were 0.12 to 2.3 eV. So a high barrier or a small cross-section here doesn't show that the real capture is slow."}, "known_error": "A random sample, of 69 levels of 25 defects, was repeated in HSE06 in a cell about twice as large, at one k-point. In gaps over 2 eV the levels moved by 0.3% of the gap on average, the relaxation energies by 1.5% of their mean and the barriers by 5% of theirs. In narrower gaps those were 1.3%, 7% and 27%, the last mostly in a few cases. Cross-sections typically moved under twofold, but at worst by over 10⁵ (in Ge). By the later, fuller set of those repeats, about one in nine distances between the minima, and one in seven Huang–Rhys factors, moved by 10% or more. Searching 26 crossings in all coordinates changed their barriers by about 20% of their mean, and lowered 5 by over 0.1 eV. In a small cell, VASP's HSE06 repeated 172 sums of the two relaxation energies to 0.3% of their mean in the wider gaps, and to 0.5% in the narrower. In one more it ended in another electronic state, and was 55% higher. A barrier that rests on an extended curve is rough. Searching 61 defects again, with three times the random moves, found a lower state at 7 of their 183 stable charges (4%).", "definitions": "Q is the mass-weighted distance along the straight line from the higher charge's minimum (x = 0) to the lower's (x = 1). A charge's relaxation energy is its energy at the other's structure above its own minimum. Its phonon energy is from the cell's curvature along Q about that minimum, and its Huang–Rhys factor counts the phonons in its relaxation. A barrier on the curves is the least classical energy at which the two states meet, with the carrier at its band's edge. Tunnelling or a crossing off the line can make a real activation energy far lower, and a repulsive centre's field adds to it. Marcus's is (released − λ)²/4λ, for the mean relaxation energy λ, where the two are within twofold. A capture is inverted if it releases more than the final charge's relaxation energy. Light's energies are vertical ones, between the level and that band's edge. They're given where they lie in the gap and both charges keep the carrier on the defect, and don't show that it glows. A width is at half height, for a Gaussian. It takes one vibration along the line for all those in the cell, and so is narrower than they would give wherever soft and stiff ones both take part. A cross-section is for direct capture by many phonons alone, into one final structure, and is the coefficient over √(3kT/m), with the density-of-states mass. It leaves out capture through excited or hydrogen-like states, other vibrations, Auger capture and light, so a real one can be far larger. The carrier is taken to be in its band, though many oxides trap holes by themselves. A host's atom between the sites, with an empty site beside it, has sometimes just swung aside by about 1 Å, with its bonds whole. A small v is a vacancy.", "notes_with_values_in_HSE06_unless_they_name_another_method": ["Some of these results are doubtful; see the notes after them."], "band_gap_eV": {"HSE06": 1.35, "DD-r²SCAN": 1.35, "HISS": 1.72, "r²SCAN": 0.96}, "level_above_valence_band_eV": {"HSE06": 0.2, "DD-r²SCAN": 0.23, "HISS": 0.39, "r²SCAN": 0.03}, "distance_between_the_minima_u½Å": {"HSE06": 3.51, "DD-r²SCAN": 3.61, "HISS": 4.66, "r²SCAN": 3.31}, "longest_move_of_an_atom_Å": {"HSE06": 0.26, "DD-r²SCAN": 0.28, "HISS": 0.3, "r²SCAN": 0.25}, "part_of_each_relaxation_energy_from_ions_beyond_the_cell_eV": 0.01, "states": [{"charge": 0, "net_spin_μB": 3, "structure_in_HSE06": "A 4-fold site of Ga is empty.", "relaxation_is_a_rough_one_from_an_extended_curve_in": "r²SCAN", "relaxation_energy_eV": {"HSE06": 0.18, "DD-r²SCAN": 0.18, "HISS": 0.24, "r²SCAN": 0.18}, "phonon_energy_meV": {"HSE06": 11, "DD-r²SCAN": 11, "HISS": 10, "r²SCAN": 11}, "Huang_Rhys_factor": {"HSE06": 15.0, "DD-r²SCAN": 15.0, "HISS": 24.0, "r²SCAN": 16.0}}, {"charge": -1, "net_spin_μB": 2, "structure_in_HSE06": "A 4-fold site of Ga is empty.", "relaxation_energy_eV": {"HSE06": 0.28, "DD-r²SCAN": 0.28, "HISS": 0.37, "r²SCAN": 0.23}, "phonon_energy_meV": {"HSE06": 14, "DD-r²SCAN": 14, "HISS": 13, "r²SCAN": 13}, "Huang_Rhys_factor": {"HSE06": 20.0, "DD-r²SCAN": 20.0, "HISS": 28.0, "r²SCAN": 17.0}}], "electron_capture": {"reaction": "v_Ga(0) + e⁻ → v_Ga(-1)", "centre": "neutral", "energy_released_eV": {"HSE06": 1.15, "DD-r²SCAN": 1.12, "HISS": 1.32, "r²SCAN": 0.93}, "barrier_rests_on_an_extended_curve_in": "HSE06, DD-r²SCAN, HISS and r²SCAN", "barrier_on_the_curves_eV": {"HSE06": 0.56, "DD-r²SCAN": 0.55, "HISS": 0.81, "r²SCAN": 0.45}, "Marcus's_barrier_eV": {"HSE06": 0.9, "DD-r²SCAN": 0.87, "HISS": 0.86, "r²SCAN": 0.63}, "emitted_light_eV": {"HSE06": 0.86, "DD-r²SCAN": 0.84, "HISS": 0.96, "r²SCAN": 0.69}, "its_width_at_0_K_eV": {"HSE06": 0.16, "HISS": 0.15}, "absorbed_light_that_frees_the_carrier_eV": {"HSE06": 1.33, "DD-r²SCAN": 1.3, "HISS": 1.57}, "doubts_on_the_cross_section": "In HSE06 the capture releases over three times its relaxation energy, where one vibration gives far too little, and other routes usually take over.", "direct_multiphonon_cross_section_at_300_K_cm²": {"HSE06": 2.5e-24, "DD-r²SCAN": 3.1e-24, "HISS": "under 1e-24", "r²SCAN": 1.1e-22}, "in_HSE06": {"coupling_eV_per_u½Å": 0.0027, "coupling_taken_at": "v_Ga(0)", "Sommerfeld_factor_at_300_K": 1.0, "coefficient_at_300_K_cm³_per_s": 1.2e-16, "cross_section_cm²": {"150 K": "under 1e-24", "450 K": 4.8e-22}}}, "hole_capture": {"reaction": "v_Ga(-1) + h⁺ → v_Ga(0)", "centre": "attractive", "energy_released_eV": {"HSE06": 0.2, "DD-r²SCAN": 0.23, "HISS": 0.39, "r²SCAN": 0.03}, "barrier_rests_on_an_extended_curve_in": "HSE06, DD-r²SCAN, HISS and r²SCAN", "barrier_on_the_curves_eV": {"HSE06": 0.0, "DD-r²SCAN": 0.01, "HISS": 0.04, "r²SCAN": 0.03}, "Marcus's_barrier_eV": {"HSE06": 0.0, "DD-r²SCAN": 0.0, "HISS": 0.01, "r²SCAN": 0.04}, "emitted_light_eV": {"HISS": 0.15}, "its_width_at_0_K_eV": {"HISS": 0.11}, "absorbed_light_that_frees_the_carrier_eV": {"HSE06": 0.48, "DD-r²SCAN": 0.51, "HISS": 0.76, "r²SCAN": 0.27}, "doubts_on_the_cross_section": "A value over 7.3e-14 cm² passes what s-wave scattering allows at 300 K, so it only shows that the capture is very fast.", "direct_multiphonon_cross_section_at_300_K_cm²": {"HSE06": 5.8e-13, "DD-r²SCAN": 6.1e-13, "HISS": 3.1e-13, "r²SCAN": 4.8e-14}, "its_range_among_the_hybrids_in_decades": 0.3, "in_HSE06": {"coupling_eV_per_u½Å": 0.025, "coupling_taken_at": "v_Ga(0)", "Sommerfeld_factor_at_300_K": 4.5, "coefficient_at_300_K_cm³_per_s": 8.8e-06, "cross_section_cm²": {"150 K": 1.4e-12, "450 K": 3.3e-13}, "its_activation_energy_near_300_K_eV": -0.04}}, "agreement_between_methods": {"the_level_lies": {"in the gap's lower half": "HSE06, DD-r²SCAN, HISS and r²SCAN"}, "the_lower_barrier_on_the_curves_is": {"the hole's": "HSE06, DD-r²SCAN, HISS and r²SCAN"}, "the_electron's_capture_is": {"inverted": "HSE06, DD-r²SCAN, HISS and r²SCAN"}, "the_hole's_capture_is": {"inverted": "HSE06, DD-r²SCAN and HISS", "not inverted": "r²SCAN"}, "range_of_λ_among_the_hybrids_as_percent_of_its_mean": 29}, "atoms_in_HSE06": {"orbital_that_takes_the_carrier": "By Löwdin's projections at x = 0.5 and one k-point, which can make like atoms differ, it has 41% on As4 (mostly p), and 10% on the half of the atoms that is furthest from the defect.", "bonds_and_near_distances_that_change_most_Å_from_0_to_-1": ["As2–As4 3.826 → 3.621", "As4–As3 3.827 → 3.623", "As4–As1 3.824 → 3.622", "As9–Ga3 2.449 → 2.481", "Ga3–As10 2.449 → 2.481", "Ga1–As8 2.449 → 2.481", "Ga1–As7 2.449 → 2.481", "As5–Ga2 2.449 → 2.481", "Ga2–As6 2.449 → 2.481"], "shortest_distances_between_a_vacancy's_neighbours_Å": ["As–As 3.73 → 3.68 (4.01 in the perfect crystal)", "As–As 3.73 → 3.68 (4.01 in the perfect crystal)", "As–As 3.73 → 3.69 (4.01 in the perfect crystal)", "As–As 3.82 → 3.62 (4.01 in the perfect crystal)", "As–As 3.83 → 3.62 (4.01 in the perfect crystal)", "As–As 3.83 → 3.62 (4.01 in the perfect crystal)"], "columns": "atom | place at x = 0, in Å from the defect's middle | move to x = 1, in Å | moments at x = 0 and 1, in μB | Bader charges likewise", "nearest_atoms": ["As1 | 1.32 1.32 1.32 | 0.01 -0.04 0.01 | 0.38 0.34 | -0.61 -0.60", "As2 | 1.32 -1.32 -1.32 | 0.01 -0.01 0.04 | 0.39 0.34 | -0.61 -0.60", "As3 | -1.32 -1.32 1.32 | 0.04 -0.01 0.01 | 0.39 0.34 | -0.61 -0.60", "As4 | -1.39 1.39 -1.39 | 0.15 -0.15 0.15 | 0.53 0.03 | -0.58 -0.65", "Ga1 | -2.81 2.81 0.02 | 0.05 -0.05 -0.13 | 0.03 0.01 | 0.80 0.78", "Ga2 | 0.02 2.81 -2.81 | -0.13 -0.05 0.05 | 0.03 0.01 | 0.80 0.78", "Ga3 | -2.81 -0.02 -2.81 | 0.05 0.13 0.05 | 0.03 0.01 | 0.80 0.78", "As5 | 1.43 4.25 -1.41 | -0.03 -0.03 -0.02 | 0.00 0.00 | -0.81 -0.82", "As6 | 1.42 1.41 -4.25 | -0.03 0.02 0.03 | 0.00 0.00 | -0.81 -0.82", "As7 | -4.25 1.41 1.42 | 0.03 0.02 -0.03 | 0.00 0.00 | -0.81 -0.82", "As8 | -1.41 4.25 1.43 | -0.02 -0.03 -0.03 | 0.00 0.00 | -0.81 -0.82", "As9 | -4.25 -1.42 -1.41 | 0.03 0.03 -0.02 | 0.00 0.00 | -0.81 -0.82", "As10 | -1.41 -1.42 -4.25 | -0.02 0.03 0.03 | 0.00 0.00 | -0.81 -0.82"]}, "curves_in_HSE06": {"columns": "x | Q in u½Å | the cell's energy in eV above its own minimum, of v_Ga(0) | of v_Ga(-1). Brackets mark a point that the curve leaves out, as one charge's electrons are changing their state there or before it, and a dash one that wasn't obtained.", "points": ["-3.39 | -11.90 | 2.578 | –", "-2.49 | -8.74 | 1.394 | –", "-1.67 | -5.88 | 0.616 | –", "-0.89 | -3.12 | 0.164 | (0.461)", "0.00 | 0.00 | 0.000 | 0.267", "0.25 | 0.88 | 0.011 | 0.151", "0.50 | 1.75 | 0.044 | 0.067", "0.75 | 2.63 | 0.096 | 0.017", "1.00 | 3.51 | 0.167 | 0.000", "1.72 | 6.04 | (0.373) | 0.139", "2.50 | 8.79 | – | 0.590", "3.34 | 11.74 | – | 1.362", "4.36 | 15.30 | – | 2.486"]}, "host_crystal": {"primitive_cell_Å": ["2.8340 -2.8341 0.0000", "-2.8340 0.0000 -2.8340", "2.8340 2.8341 0.0000"], "supercell_matrix": [[3, 6, 3], [3, 0, 3], [3, 0, -3]], "nearest_image_Å": 17, "means_over_directions_in_r²SCAN": {"optical_permittivity": 11.67, "static_permittivity": 13.6, "mean_longitudinal_optical_phonon_meV": 36}, "masses_of_one_band_and_valley_in_HSE06": {"electron": {"density_of_states": 0.061, "harmonic_mean": 0.061}, "hole": {"density_of_states": 0.58, "harmonic_mean": 0.13}}}, "notes_on_the_results": {"notes_with_values_in_HSE06_unless_they_name_another_method": ["In the search for starts v_Ga(0) had another spin within 0.1 eV, so its spin is undecided.", "In DD-r²SCAN and r²SCAN the carrier changes its orbital on the defect between the minima. The curves keep to one orbital, so barriers beyond that change are less sure.", "In this host bonds that should be equal can come out slightly unequal. "]}, "run_times": ["HSE06 relaxation and search for lower electronic states in our DFT code, 3 runs (215 atoms): 34 to 58 s each on one H200.", "HSE06 in our DFT code: both charges' relaxations, the points of both curves, and the searches for lower electronic states (215 atoms): 292 s on one H200.", "HSE06 relaxation of the perfect supercell, and band edges in the primitive cell, in our DFT code (216 atoms): 13 s on one H200.", "HSE06 electron–phonon couplings with the band edges in our DFT code (215 atoms): 220 s on one H200.", "DD-r²SCAN in our DFT code: both charges' relaxations, the points of both curves, and the searches for lower electronic states (215 atoms): 575 s on one H200.", "DD-r²SCAN relaxation of the perfect supercell, and band edges in the primitive cell, in our DFT code (216 atoms): 17 s on one H100.", "HISS in our DFT code: both charges' relaxations, the points of both curves, and the searches for lower electronic states (215 atoms): 353 s on one H200.", "HISS relaxation of the perfect supercell, and band edges in the primitive cell, in our DFT code (216 atoms): 24 s on one H100.", "r²SCAN in our DFT code: both charges' relaxations, the points of both curves, and the searches for lower electronic states (215 atoms): 2,314 s on 32 vCPUs (Intel Xeon).", "r²SCAN relaxation of the perfect supercell, and band edges in the primitive cell, in our DFT code (216 atoms): 34 s on 32 vCPUs (AMD EPYC)."]}